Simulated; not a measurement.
{"formula": "Ca2Lu2CSb2", "space_group": "I4/mmm", "property": "band gap", "method": {"name": "HSE06, without phonons or spin–orbit coupling, but for the values that name the coupling", "program": "dft", "known_error": "In our tests HSE06 closed several narrow gaps, of up to 0.3 eV, and an optical one of 0.75 eV. A zero can also be false where the real crystal has a lower symmetry."}, "values": {"band_gap_eV": 0.0, "band_gap_with_spin_orbit_eV": 0.0}, "structure": {"cell": {"a": 4.695, "c": 15.895}, "sites": [["Ca", "4e", 0, 0, 0.163], ["Lu", "4c", 0, 0.5, 0], ["C", "2a", 0, 0, 0], ["Sb", "4e", 0, 0, 0.3651]], "relaxed_in": "r²SCAN+rVV10", "starting_structure": "a calculated one, made by putting other elements into a structure from the Materials Project or the Crystallography Open Database and relaxing it with the learned potential PET-OMat"}, "ground_state": {"method": "r²SCAN+rVV10", "program": "dft", "energy_above_hull_meV_per_atom": 0, "band_gap_eV": 0.0, "band_gap_with_spin_orbit_eV": 0.0, "magnetic_order": "none"}, "notes_on_the_results": {"notes": ["The valence and conduction bands overlap, by at least 0.36 eV.", "When HSE06 is made self-consistent with spin–orbit coupling, any gap is still under 0.05 eV."]}, "run_times": {"this_property": ["HSE06 single point with band energies (7 atoms, 147 k-points, bands at 1 k-point): 29 s on 16 vCPUs (Intel Xeon).", "HSE06+SOC single point with band energies (7 atoms, 147 k-points, bands at 2 k-points): 3.3 min on 32 vCPUs (Intel Xeon).", "Together these used 1.9 vCPU-hours."]}}